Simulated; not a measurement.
{"formula": "CaAu2GeSe2S2", "space_group": "C2", "property": "Raman spectrum", "method": {"name": "harmonic modes at Γ, from force constants by displacements in r²SCAN+rVV10, and Born charges and Raman tensors by perturbation theory in r²SCAN, with Placzek's formula for a powder's areas at 532 nm and 300 K, off resonance", "program": "The DFT code, with our own scripts for the modes, their symmetries and their areas", "known_error": "In our tests on 40 insulators, half of 110 measured Raman lines were met within 1.4%, and nine in ten within 7%; the line of largest area was the one that is measured strongest in 8 of 10 crystals (whose spectra we took from memory), and no efficiency was set against a measured one."}, "notes": ["Strongest means of largest area. Widths aren't calculated, and a narrow line may stand taller.", "Only a few kinds of bond are examined in naming a mode's motion, so it may also stretch others.", "Stability away from Γ wasn't calculated.", "The values leave out spin–orbit coupling.", "The remaining notes are on the crystal's structure and ground state.", "The gap in r²SCAN+rVV10 is typically 20 to 30% too narrow, by our tests."], "caution": "Some of these results are doubtful; see the notes after them.", "structure": {"cell": {"a": 10.697, "b": 7.042, "c": 6.424, "beta": 125.86}, "sites": [["Ca", "2a", 0, 0, 0], ["Au", "2b", 0, 0.287, 0.5], ["Au", "2b", 0, 0.7168, 0.5], ["Ge", "2a", 0, 0.513, 0], ["Se", "4c", 0.1667, 0.3127, 0.9663], ["S", "4c", 0.1487, 0.7007, 0.3454]], "relaxed_in": "r²SCAN+rVV10", "starting_structure": "a calculated one from the Open Quantum Materials Database"}, "values": {"lines_allowed_by_symmetry": 21, "strongest_line_cm-1": 238, "strongest_line_percent_of_area": 37, "strongest_line_efficiency_1e-9_per_cm_per_sr": 3500, "total_efficiency_1e-9_per_cm_per_sr": 9500, "lines": [{"frequency_cm-1": 29, "symmetry": "B", "area_percent_of_strongest": null, "kinetic_energy_and_motion": "Ca 47%, Se 34%"}, {"frequency_cm-1": 38, "symmetry": "B", "area_percent_of_strongest": null, "kinetic_energy_and_motion": "Ca 44%, Au 25%, S 18%"}, {"frequency_cm-1": 55, "symmetry": "B", "area_percent_of_strongest": 34, "kinetic_energy_and_motion": "Au 72%, Ca 16%"}, {"frequency_cm-1": 66, "symmetry": "A", "area_percent_of_strongest": 10, "kinetic_energy_and_motion": "Au 98%"}, {"frequency_cm-1": 70, "symmetry": "B", "area_percent_of_strongest": 9, "kinetic_energy_and_motion": "Au 65%"}, {"frequency_cm-1": 75, "symmetry": "A", "area_percent_of_strongest": 1, "kinetic_energy_and_motion": "Au 47%, Se 26%"}, {"frequency_cm-1": 80, "symmetry": "B", "area_percent_of_strongest": 8, "kinetic_energy_and_motion": "Au 46%, Ge 22%, Se 19%"}, {"frequency_cm-1": 135, "symmetry": "B", "area_percent_of_strongest": 4, "kinetic_energy_and_motion": "Ge 48%, Au 18%, S 17%"}, {"frequency_cm-1": 140, "symmetry": "A", "area_percent_of_strongest": 19, "kinetic_energy_and_motion": "Se 71%, Ge 20%"}, {"frequency_cm-1": 155, "symmetry": "B", "area_percent_of_strongest": 1, "kinetic_energy_and_motion": "Se 51%, Ca 47%"}, {"frequency_cm-1": 179, "symmetry": "A", "area_percent_of_strongest": "<1", "kinetic_energy_and_motion": "S 39%, Se 31%, Ca 30%"}, {"frequency_cm-1": 195, "symmetry": "A", "area_percent_of_strongest": 35, "kinetic_energy_and_motion": "Se 99%"}, {"frequency_cm-1": 212, "symmetry": "B", "area_percent_of_strongest": "<1", "kinetic_energy_and_motion": "S 67%, Ca 26%"}, {"frequency_cm-1": 231, "symmetry": "B", "area_percent_of_strongest": 4, "kinetic_energy_and_motion": "Se 58%, Au 33%"}, {"frequency_cm-1": 238, "symmetry": "A", "area_percent_of_strongest": 100, "kinetic_energy_and_motion": "Se 46%, Ge 29%, S 24%"}, {"frequency_cm-1": 254, "symmetry": "A", "area_percent_of_strongest": 1, "kinetic_energy_and_motion": "Ca 50%, S 46%"}, {"frequency_cm-1": 270, "symmetry": "B", "area_percent_of_strongest": 3, "kinetic_energy_and_motion": "Ge 57%, Se 41%"}, {"frequency_cm-1": 315, "symmetry": "A", "area_percent_of_strongest": 21, "kinetic_energy_and_motion": "S 93%; stretches Au–S"}, {"frequency_cm-1": 329, "symmetry": "B", "area_percent_of_strongest": 4, "kinetic_energy_and_motion": "S 80%, Au 17%; stretches Au–S"}, {"frequency_cm-1": 359, "symmetry": "B", "area_percent_of_strongest": 5, "kinetic_energy_and_motion": "S 68%, Ge 31%; stretches Ge–S"}, {"frequency_cm-1": 360, "symmetry": "A", "area_percent_of_strongest": 13, "kinetic_energy_and_motion": "S 76%, Ge 22%; stretches Ge–S"}], "optical_modes_by_where_symmetry_allows_them": {"Raman and infrared": "9A + 12B"}, "mean_electronic_permittivity": 6.69}, "ground_state": {"method": "r²SCAN+rVV10", "program": "dft", "energy_above_hull_meV_per_atom": 89, "magnetic_order": "none"}, "notes_on_the_results": {"notes": ["Its lines under 50 cm⁻¹ aren't counted among the strongest, in the shares or in the efficiencies. They lie close to the laser's own line, and their areas go nearly as the inverse square of an unsure frequency. As calculated, and in percent of the strongest line above 50 cm⁻¹, those areas are 5 at 29 and 11 at 38 cm⁻¹.", "In the vibration at 238 cm⁻¹, with the largest move of an atom taken as 0.1 Å, the first-order changes of length include +0.02 Å for Ge–S (2.25 Å long), +0.14 Å for Ge–Se (2.38 Å long), +0.03 Å for Ca–S (2.79 Å long) and +0.03 Å for Ca–Se (2.92 Å long).", "For the three strongest lines above 50 cm⁻¹, the sites with at least 15% of the kinetic energy are: Se (46%), Ge (29%) and S (24%) in the A line at 238 cm⁻¹; Se (99%) in the A line at 195 cm⁻¹; Au1 (53%), Au2 (19%) and Ca (16%) in the B line at 55 cm⁻¹. An element's sites are numbered in the structure's order.", "With a least direct gap of only 1.42 eV in r²SCAN+rVV10, the Raman strengths are rough, and in our test a gap of 1.2 eV gave ZnO the wrong strongest line. They grow fast as a gap narrows, so any error in the gap shows in them, and a laser of 2.33 eV that is near the real gap, or above it, gives other strengths, by resonance.", "Polar modes are given at their transverse frequencies, with only the Raman area that is scattered within about 15 cm⁻¹ of those. Their longitudinal and oblique waves scatter at other frequencies, up to 374 cm⁻¹, and are left out of the lines, the total and the shares."]}, "run_times": {"this_property": ["r²SCAN+rVV10 finite-difference Γ-point phonons with their ground state (8 atoms, 5×5×5 k-mesh): 2.4 min on 16 vCPUs (Intel Xeon).", "r²SCAN DFPT permittivity and Born charges with their ground state (8 atoms, 5×5×5 k-mesh, further k-points of its own for the field's response): 44 s on 16 vCPUs (AMD EPYC).", "r²SCAN DFPT Raman tensors and χ⁽²⁾ with their ground state (8 atoms, 4×4×4 k-mesh, 7×7×7 k-mesh for the density and further k-points of its own for the field's response): 3.4 min on 16 vCPUs (Intel Xeon).", "Together these used 1.8 vCPU-hours."]}}